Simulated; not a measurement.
{"formula": "Hg2SnSiAs4", "space_group": "I-4", "property": "Seebeck coefficient against doping and temperature", "of": {"carriers": "holes"}, "method": {"name": "Boltzmann equation at a constant relaxation time, on r²SCAN's bands with spin–orbit coupling and without rVV10", "program": "The DFT code and BoltzTraP2 26.3.1", "known_error": "In our tests on six undoped semimetals at 300 K, it had the wrong sign in four, and missed the measured coefficients by 9 to 177 μV/K. In later tests with the DFT code on ScAs and WSi₂, whose bands overlap by over 1 eV, it had the right signs, and missed their small coefficients by up to 7 μV/K. In our tests on 18 doped crystals with gaps under 1 eV in r²SCAN, it missed 76 measured coefficients by 24 μV/K in the median, and nine in ten by under 100."}, "notes": ["BoltzTraP2 interpolated the bands from 310 k-points that symmetry leaves distinct, and misses further points near the edges by about 2 meV.", "The undoped values hang on the gap, and the coefficient above all on the assumption that electrons and holes have the same relaxation time.", "Each mass is that of one parabolic band with as many holes and the same conductivity or Seebeck coefficient. Those are of the holes alone, and count the undoped crystal's own among them.", "The values without an axis are for grains of all orientations side by side.", "While one sign of carrier conducts, the coefficient depends on how the relaxation time changes with energy, and not on its length. The second set of values has scattering in proportion to the density of states, which in doped crystals missed measurements by more, nearly always falling short, and sometimes had the wrong sign.", "Doping only moves the Fermi level in the static crystal's bands, which is crude at 10²¹ per cm³. Phonon drag and polarons are left out, and whether the crystal can be so doped or so heated isn't calculated."], "caution": "Some of these results are doubtful; see the notes after them.", "structure": {"cell": {"a": 5.995, "c": 11.52}, "sites": [["Hg", "2a", 0, 0, 0], ["Hg", "2c", 0, 0.5, 0.25], ["Sn", "2b", 0, 0, 0.5], ["Si", "2d", 0, 0.5, 0.75], ["As", "8g", 0.2289, 0.2697, 0.6332]], "relaxed_in": "r²SCAN+rVV10", "starting_structure": "a calculated one from the Open Quantum Materials Database"}, "values": {"net_doping_per_cm3": [1e+18, 1e+19, 1e+20, 1e+21], "seebeck_coefficient_microvolt_per_K": {"300 K": [-18, 182, 117, 43], "600 K": [-33, 79, 192, 82], "900 K": [-32, 21, 214, 114]}, "seebeck_coefficient_with_scattering_by_density_of_states_microvolt_per_K": {"300 K": [-112, -168, 29, 7], "600 K": [-67, -102, -125, 12], "900 K": [-49, -66, -134, -11]}, "seebeck_coefficient_by_axis_microvolt_per_K": {"a": {"300 K": [-10, 191, 115, 44], "600 K": [-36, 80, 190, 84], "900 K": [-38, 16, 213, 116]}, "c": {"300 K": [-30, 166, 122, 42], "600 K": [-27, 77, 195, 80], "900 K": [-22, 31, 215, 111]}}, "conductivity_over_relaxation_time_1e18_per_ohm_m_s": {"300 K": [0.54, 0.81, 5.8, 47], "600 K": [1.7, 1.5, 5.6, 44], "900 K": [3.1, 2.8, 5.6, 40]}, "conductivity_over_relaxation_time_by_axis_1e18_per_ohm_m_s": {"a": {"300 K": [0.48, 0.78, 5.6, 44], "600 K": [1.6, 1.4, 5.4, 42], "900 K": [3.0, 2.7, 5.3, 38]}, "c": {"300 K": [0.68, 0.88, 6.2, 53], "600 K": [1.8, 1.7, 6.2, 49], "900 K": [3.3, 3.1, 6.2, 44]}}, "undoped_seebeck_coefficient_microvolt_per_K": {"300 K": -57, "600 K": -43, "900 K": -38}, "undoped_seebeck_coefficient_with_scattering_by_density_of_states_microvolt_per_K": {"300 K": -94, "600 K": -62, "900 K": -47}, "undoped_seebeck_coefficient_by_axis_microvolt_per_K": {"a": {"300 K": -56, "600 K": -47, "900 K": -43}, "c": {"300 K": -58, "600 K": -37, "900 K": -27}}, "undoped_conductivity_over_relaxation_time_1e18_per_ohm_m_s": {"300 K": 0.62, "600 K": 1.7, "900 K": 3.1}, "undoped_conductivity_over_relaxation_time_by_axis_1e18_per_ohm_m_s": {"a": {"300 K": 0.54, "600 K": 1.6, "900 K": 3.0}, "c": {"300 K": 0.78, "600 K": 1.9, "900 K": 3.3}}, "undoped_carriers_of_each_sign_per_cm3": {"300 K": 1.1e+18, "600 K": 3.9e+18, "900 K": 9.1e+18}, "fermi_level_below_the_valence_band_top_eV": {"300 K": [-0.04, 0.01, 0.1, 0.32], "600 K": [-0.12, -0.06, 0.07, 0.3], "900 K": [-0.19, -0.14, 0.01, 0.27]}, "conductivity_mass_in_electron_masses": {"300 K": [0.39, 0.41, 0.48, 0.6], "600 K": [0.48, 0.48, 0.51, 0.64], "900 K": [0.55, 0.55, 0.57, 0.7]}, "seebeck_mass_in_electron_masses": {"300 K": [0.66, 0.71, 0.95, 1.4], "600 K": [0.94, 0.96, 1.1, 1.4], "900 K": [1.1, 1.1, 1.2, 1.4]}, "highest_power_factor_over_relaxation_time_1e10_W_per_m_K2_s": {"300 K": 8.8, "600 K": 31, "900 K": 53}, "doping_at_that_power_factor_per_cm3": {"300 K": 8e+20, "600 K": 7e+20, "900 K": 7e+20}, "seebeck_coefficient_at_that_power_factor_microvolt_per_K": {"300 K": 49, "600 K": 99, "900 K": 130}, "with_a_coefficient_of_at_least_100_microvolt_per_K": {"highest_power_factor_over_relaxation_time_1e10_W_per_m_K2_s": {"300 K": 8.5, "600 K": 30}, "doping_at_that_power_factor_per_cm3": {"300 K": 1e+20, "600 K": 6e+20}, "seebeck_coefficient_at_that_power_factor_microvolt_per_K": {"300 K": 101, "600 K": 101}}, "gap_of_these_bands_eV": 0.01}, "ground_state": {"method": "r²SCAN+rVV10", "program": "dft", "energy_above_hull_meV_per_atom": 31, "magnetic_order": "none"}, "notes_on_the_results": {"notes": ["The undoped crystal's own electrons and holes change the coefficient by 10 μV/K or more up to 10¹⁹ per cm³ at 300 K, up to 10²⁰ at 600 K and up to 10²⁰ at 900 K, and the second set's often at heavier doping and lower temperature too. Those values, of which some even have their sign reversed, hang on the gap, and on giving electrons and holes the same relaxation time. r²SCAN usually makes a gap too narrow.", "The bands have a gap of 0.01 eV, against a gap or overlap of under 0.05 eV without spin–orbit coupling. A narrow gap or an overlap can change much with the method, and these results with it.", "Within 0.3 eV of their top, the valence bands have maxima at a point near k = (0.04, 0.01, 0) (one valley, in one spin–orbit branch), at a point near k = (0.03, 0.03, 0) (one valley, in one spin–orbit branch, 0.02 eV lower), at a point near k = (0.03, 0.06, 0) (one valley, in one spin–orbit branch, 0.25 eV lower) and at a point near k = (0.03, 0.03, 0) (4 valleys, in one spin–orbit branch, 0.26 eV lower). Here k is in the reciprocal axes of the conventional cell. Valleys with a barrier of under 15 meV between them count as one. Where the coupling parts the spins, a valley that is named for a point may lie beside it.", "If the real crystal has a gap, even HSE06 may leave it too narrow or closed, since the structure was relaxed without one, which can move the bonds that set it.", "The highest power factor is sought among the dopings of 10¹⁷ to 10²¹ per cm³ that give the coefficient the carriers' own sign, and leave the Fermi level within 0.5 eV of the gap. At 300 and 600 K its coefficient is under 100 μV/K in size, so the carriers' own conduction of heat would leave a poor thermoelectric.", "The remaining notes are on the crystal's structure and ground state.", "The ground state's bands, in r²SCAN+rVV10, touch or overlap only slightly, and that functional can close a real gap."]}, "run_times": {"this_property": ["r²SCAN single point (8 atoms, 4×4×4 k-mesh): 13 s on 4 vCPUs (Intel Xeon Platinum 8488C).", "r²SCAN single point (8 atoms, 200 k-points): 16 s on 4 vCPUs (AMD EPYC).", "r²SCAN single point with band energies, 4 runs (8 atoms, 128 k-points): from 16 s (bands at 18 k-points) to 37 s (bands at 97 k-points) on 4 vCPUs (AMD EPYC), summing to 94 s.", "r²SCAN single point with band energies (8 atoms, 128 k-points, bands at 543 k-points): 25 s on 16 vCPUs (AMD EPYC).", "r²SCAN+SOC single point with band energies, 4 runs (8 atoms, 5×5×5 k-mesh): from 14 s (bands at 21 k-points) to 52 s (bands at 180 k-points) on 16 vCPUs (AMD EPYC), summing to 2.0 min.", "BoltzTraP2, band interpolation and Boltzmann transport (8 atoms, 10 bands, 310 irreducible k-points): 12 s on 4 vCPUs (Intel Xeon).", "BoltzTraP2, band interpolation and search for valleys (8 atoms, 10 bands, 310 irreducible k-points): 12 s on 4 vCPUs (Intel Xeon).", "Together these used 48 vCPU-minutes."]}}